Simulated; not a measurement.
{"series": "Loss of an alkene from X in PX3, in the gas", "what_changes": "the ligand X", "about": "These values are gathered from the members' own records, and the series may have further members that aren't given here. A pair of members is compared in the methods that have both. The methods disagree on it if two put it in opposite orders, each by more than any stated margin, and it's otherwise too close to tell if one is within that margin. Signs are counted likewise. A percentage is null where the mean size is within the margin. Agreement between methods doesn't show that they're right.", "quantities": [{"quantity": "the reaction's enthalpy at 298 K, in kJ/mol", "methods_and_checks": ["Single points, in Gaussian bases, on PBE0-D3(BJ) structures, with shared vibrational and spin–orbit terms. CCSD(T) is in a triple-zeta basis, with MP2's correction to quadruple zeta. A member may never have been made. The check that follows covers only the members that are marked as within it. On 16 measured enthalpies of reductive elimination (of H2, CH4, SiH4 or a halogen, mostly from groups 13 and 14), ωB97M-V is off by a mean of 11 kJ/mol (3.7%), and passes the marks that were set beforehand."], "members": [{"member": "P(NHtBu)3 (X = NHtBu, tert-butylamido)", "ωB97M-V": 66.7, "PBE0-D3(BJ)": 70.8, "r²SCAN-D4": 62.9, "ωB97M(2)": 68.1, "CCSD(T)": 64.6}, {"member": "P(NEtMe)3 (X = NEtMe, ethylmethylamido)", "ωB97M-V": 77.0, "PBE0-D3(BJ)": 89.1, "r²SCAN-D4": 80.2, "ωB97M(2)": 79.0, "CCSD(T)": 73.6}, {"member": "P(NEt2)3 (X = NEt2, diethylamido)", "ωB97M-V": 75.8, "PBE0-D3(BJ)": 86.2, "r²SCAN-D4": 77.4, "ωB97M(2)": 77.3, "CCSD(T)": 72.1}, {"member": "P(NiPr2)3 (X = NiPr2, diisopropylamido)", "ωB97M-V": 43.8, "PBE0-D3(BJ)": 48.7, "r²SCAN-D4": 34.5, "ωB97M(2)": 40.1}, {"member": "P(OEt)3 (X = OEt, ethoxo)", "ωB97M-V": 61.9, "PBE0-D3(BJ)": 73.7, "r²SCAN-D4": 67.2, "ωB97M(2)": 63.8, "CCSD(T)": 58.0}, {"member": "P(OiPr)3 (X = OiPr, isopropoxo)", "ωB97M-V": 68.4, "PBE0-D3(BJ)": 74.5, "r²SCAN-D4": 70.9, "ωB97M(2)": 70.5, "CCSD(T)": 66.3}, {"member": "P(OtBu)3 (X = OtBu, tert-butoxo)", "ωB97M-V": 59.4, "PBE0-D3(BJ)": 60.7, "r²SCAN-D4": 58.5, "ωB97M(2)": 60.5, "CCSD(T)": 57.3}], "agreement": {"margin": 4.0, "all methods": {"on_each_member's_sign": {"agree": 7, "disagree": 0}, "on_each_pair's_order": {"agree": 16, "disagree": 1, "too_close_to_tell": 4}}, "PBE0-D3(BJ) against ωB97M-V": {"on_each_member's_sign": {"agree": 7, "disagree": 0}, "on_each_pair's_order": {"agree": 16, "disagree": 0, "too_close_to_tell": 5}, "mean_difference": 7.24, "mean_absolute_difference_as_percent_of_the_mean_size": 11.2, "mean_absolute_difference_in_changes_between_members_as_percent_of_their_mean_size": 38.4}, "r²SCAN-D4 against ωB97M-V": {"on_each_member's_sign": {"agree": 7, "disagree": 0}, "on_each_pair's_order": {"agree": 16, "disagree": 1, "too_close_to_tell": 4}, "mean_difference": -0.2, "mean_absolute_difference_as_percent_of_the_mean_size": 5.9, "mean_absolute_difference_in_changes_between_members_as_percent_of_their_mean_size": 44.1}, "ωB97M(2) against ωB97M-V": {"on_each_member's_sign": {"agree": 7, "disagree": 0}, "on_each_pair's_order": {"agree": 18, "disagree": 0, "too_close_to_tell": 3}, "mean_difference": 0.9, "mean_absolute_difference_as_percent_of_the_mean_size": 3.0, "mean_absolute_difference_in_changes_between_members_as_percent_of_their_mean_size": 14.2}, "CCSD(T) against ωB97M-V": {"on_each_member's_sign": {"agree": 6, "disagree": 0}, "on_each_pair's_order": {"agree": 12, "disagree": 0, "too_close_to_tell": 3}, "mean_difference": -2.88, "mean_absolute_difference_as_percent_of_the_mean_size": 4.2, "mean_absolute_difference_in_changes_between_members_as_percent_of_their_mean_size": 11.5}}}, {"quantity": "the saddle point's enthalpy over the separate reactants at 298 K, in kJ/mol", "methods_and_checks": ["Single points, in Gaussian bases, on PBE0-D3(BJ) structures, with shared vibrational and spin–orbit terms. CCSD(T) is in a triple-zeta basis, with MP2's correction to quadruple zeta. A member may never have been made. The check that follows covers only the members that are marked as within it. A check on 9 measured activation energies (of β-hydride elimination from alkyls of B, Al and Ga, and of the decay of SiH4, Si2H6 and GeH4) missed its marks, as only 5 gave a saddle in PBE0. With ωB97M-V added for such saddles, 9 of the same cases give one, and ωB97M-V is off by a mean of 10 kJ/mol (6.3%), and most on Si2H6, whose saddle lies under its products. Its changes between like molecules are 83% off, and too few are clear for a verdict."], "members": [{"member": "P(NHtBu)3 (X = NHtBu, tert-butylamido)", "ωB97M-V": 283.6, "PBE0-D3(BJ)": 275.6, "r²SCAN-D4": 272.6, "ωB97M(2)": 285.8, "CCSD(T)": 285.6}, {"member": "P(NEtMe)3 (X = NEtMe, ethylmethylamido)", "ωB97M-V": 271.2, "PBE0-D3(BJ)": 267.8, "r²SCAN-D4": 261.7, "ωB97M(2)": 272.7, "CCSD(T)": 271.0}, {"member": "P(NEt2)3 (X = NEt2, diethylamido)", "ωB97M-V": 285.0, "PBE0-D3(BJ)": 280.1, "r²SCAN-D4": 272.8, "ωB97M(2)": 284.9, "CCSD(T)": 283.3}, {"member": "P(NiPr2)3 (X = NiPr2, diisopropylamido)", "ωB97M-V": 271.1, "PBE0-D3(BJ)": 263.4, "r²SCAN-D4": 256.9, "ωB97M(2)": 269.3}, {"member": "P(OEt)3 (X = OEt, ethoxo)", "ωB97M-V": 248.3, "PBE0-D3(BJ)": 242.3, "r²SCAN-D4": 225.3, "ωB97M(2)": 250.5, "CCSD(T)": 252.1}, {"member": "P(OiPr)3 (X = OiPr, isopropoxo)", "ωB97M-V": 236.9, "PBE0-D3(BJ)": 229.4, "r²SCAN-D4": 212.6, "ωB97M(2)": 240.1, "CCSD(T)": 244.1}, {"member": "P(OtBu)3 (X = OtBu, tert-butoxo)", "ωB97M-V": 211.1, "PBE0-D3(BJ)": 201.8, "r²SCAN-D4": 184.8, "ωB97M(2)": 214.5, "CCSD(T)": 219.9}], "agreement": {"margin": 4.0, "all methods": {"on_each_member's_sign": {"agree": 7, "disagree": 0}, "on_each_pair's_order": {"agree": 19, "disagree": 0, "too_close_to_tell": 2}}, "PBE0-D3(BJ) against ωB97M-V": {"on_each_member's_sign": {"agree": 7, "disagree": 0}, "on_each_pair's_order": {"agree": 19, "disagree": 0, "too_close_to_tell": 2}, "mean_difference": -6.69, "mean_absolute_difference_as_percent_of_the_mean_size": 2.6, "mean_absolute_difference_in_changes_between_members_as_percent_of_their_mean_size": 7.6}, "r²SCAN-D4 against ωB97M-V": {"on_each_member's_sign": {"agree": 7, "disagree": 0}, "on_each_pair's_order": {"agree": 19, "disagree": 0, "too_close_to_tell": 2}, "mean_difference": -17.2, "mean_absolute_difference_as_percent_of_the_mean_size": 6.7, "mean_absolute_difference_in_changes_between_members_as_percent_of_their_mean_size": 26.0}, "ωB97M(2) against ωB97M-V": {"on_each_member's_sign": {"agree": 7, "disagree": 0}, "on_each_pair's_order": {"agree": 19, "disagree": 0, "too_close_to_tell": 2}, "mean_difference": 1.51, "mean_absolute_difference_as_percent_of_the_mean_size": 0.8, "mean_absolute_difference_in_changes_between_members_as_percent_of_their_mean_size": 6.8}, "CCSD(T) against ωB97M-V": {"on_each_member's_sign": {"agree": 6, "disagree": 0}, "on_each_pair's_order": {"agree": 14, "disagree": 0, "too_close_to_tell": 1}, "mean_difference": 3.32, "mean_absolute_difference_as_percent_of_the_mean_size": 1.5, "mean_absolute_difference_in_changes_between_members_as_percent_of_their_mean_size": 14.4}}}]}